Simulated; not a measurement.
{"material": "amorphous C₇₅B₂₅ at 3.028 g/cm³", "nominal_atomic_percent": {"B": 25.0, "C": 75.0}, "how_its_cells_were_made": "Learned potentials (NEPs) cooled 6 melts of about 100 atoms (starting temperature 4900 to 5100 K) at 11 to 180 K/ps, at the stated density. Of several coolings of each, the amorphous one of lowest energy was annealed by the learned potential PET-MAD. The amorphous ones were 6 from NEP89. VASP, in r²SCAN+rVV10 without spin, then relaxed each glass's atoms at 0 K. Springs hindered gas molecules from forming while it was hot. The density is an input. So fast a quench leaves far more dangling bonds than a real film has, and the composition may really crystallise or unmix.", "cells": 6, "density": {"method": "It's an input.", "g_per_cm3": 3.03}, "pressure": {"method": "The static pressure at that density, in r²SCAN+rVV10 by our DFT code.", "known_error": "It was within 1.5 GPa of VASP's in 19 films. It depends on the quench, and isn't a prediction of a deposited film's stress.", "caution": "Some of these results are doubtful; see the notes after them.", "gpa": 15.7, "notes_on_the_results": {"caution": ["At this density the quenched network is strongly compressed, so the values below aren't those of a film that is free of stress."]}}, "thermal_conductivity": {"method": "Calculated by the harmonic theory of Allen and Feldman, in r²SCAN+rVV10 without spin, by our plane-wave PAW DFT code. That relaxed each cell's atoms again at its volume, to 0.003 eV/Å, and found its force constants by perturbation theory, at 500 eV and the k-point (¼, ¼, ¼). They were interpolated to 4×4×4 wavevectors, with the long-ranged forces of the Born charges. Those forces are left out in cells 1, 2, 4, 5 and 6, and the levels there are smeared by 0.05 eV. A mode's diffusivity sums its couplings to the others by the heat flux, and we gave that sum's delta function a Gaussian's standard deviation of 2.7 to 2.9 meV, which is four spacings of the lower half of the modes. The modes have Bose–Einstein statistics, and the structure is frozen at every temperature. Anharmonicity, the long free paths of sound waves, any electrons' heat and a film's interfaces are left out.", "known_error": "It failed its check, and can read far too low. For 17 films of silicon nitride, silicon and carbon at room temperature, it gave a median 0.7 of the measured value, and 0.4 to 1.0 for eight in ten. It told them apart no better than one constant does. Hydrogenated silicon came out at a third of the measured value, and a bulk diamond-like carbon at under a tenth. Three carbon films read 0.8 to 1.5 at room temperature, and 0.4 to 0.9 at 100 K.", "numerical_tests": "In tests on ten networks' cells, more k-points moved the value at 300 K by 1% or less, and the Born charges' forces by up to 3%. Twice the atoms raised silicon's by 11%. VASP's force constants, with our own sum, agreed within about 1% in one cell.", "cautions": ["Some of these results are doubtful; see the notes after them."], "at_300_k_w_per_m_k": 2.13, "its_standard_error_over_the_cells": 0.04, "by_cell_at_300_k_w_per_m_k": {"1": 2.02, "2": 2.1, "3": 2.07, "4": 2.27, "5": 2.2, "6": 2.11}, "thermal_diffusivity_at_300_k_mm2_per_s": 0.92, "by_temperature_w_per_m_k": {"100 K": 0.452, "150 K": 0.891, "200 K": 1.35, "250 K": 1.77, "300 K": 2.13, "400 K": 2.66, "500 K": 3.01, "600 K": 3.24}, "notes_on_the_results": {"cautions": ["In every cell, halving or doubling the Gaussian changes the value at 300 K by 10 to 15%.", "In every cell, halving or doubling the Gaussian changes the value at 100 K by 36 to 45%.", "Cell 2: Its response to a field was very uneven, or off by over 10% by the program's estimate, so it was run again without the field."]}}, "minimum_thermal_conductivity": {"method": "Cahill and Pohl's formula, for comparison, with the speeds of sound from Voigt's averages of VASP's r²SCAN+rVV10 elastic constants. For those a learned potential proposed how the ions follow a strain.", "known_error": "For 17 films, the value at 300 K was a median 0.75 of the measured one, and 0.55 to 1.5 for eight in ten. It told them apart no better than one constant does.", "longitudinal_and_transverse_speeds_km_per_s": [14.8, 8.72], "at_300_k_w_per_m_k": 1.9, "at_high_temperature_w_per_m_k": 5.2}, "thermodynamics": {"method": "Our harmonic sums over the same r²SCAN+rVV10 modes of our DFT code, at constant volume.", "known_error": "They weren't checked against measurements. They leave out anharmonicity, expansion, the glass transition and the configurational entropy.", "heat_capacity_j_per_g_k": {"100 K": 0.0792, "150 K": 0.214, "200 K": 0.389, "250 K": 0.578, "300 K": 0.764, "400 K": 1.09, "500 K": 1.33, "600 K": 1.51}, "vibrational_entropy_at_300_k_j_per_k_and_mole_of_atoms": 4.64, "zero_point_energy_mev_per_atom": 157.0}, "vibrations": {"method": "Our sums over the same harmonic r²SCAN+rVV10 modes and Allen–Feldman diffusivities of our DFT code, with the cells pooled. A participation ratio is 1 where all atoms share a mode's energy equally.", "known_error": "They weren't checked against measurements. In four cells of various glasses, VASP's wavenumbers agreed within about 5 cm⁻¹ (root mean square). So small a cell describes the lowest band poorly, and overstates a localised mode's participation ratio.", "columns": ["per cent of the modes", "their mean diffusivity in mm²/s", "per cent of the conductivity at 300 K", "their mean participation ratio at Γ", "per cent of the infrared intensity at Γ, by the Born charges of cell 3"], "by_wavenumber_per_cm": {"0 to 100": [0.1, 7.858, 2.1, null, 0.0], "100 to 200": [1.0, 3.62, 11.0, 0.27, 2.6], "200 to 300": [3.3, 1.555, 13.8, 0.35, 4.2], "300 to 400": [5.6, 1.107, 14.9, 0.44, 4.4], "400 to 500": [7.7, 0.959, 15.3, 0.45, 5.0], "500 to 600": [9.0, 0.896, 14.1, 0.5, 5.3], "600 to 700": [9.7, 0.806, 11.2, 0.52, 5.3], "700 to 800": [9.7, 0.721, 8.0, 0.52, 4.2], "800 to 900": [9.1, 0.586, 4.8, 0.46, 5.2], "900 to 1000": [9.4, 0.408, 2.6, 0.42, 9.4], "1000 to 1100": [10.0, 0.271, 1.4, 0.37, 8.1], "1100 to 1200": [9.4, 0.17, 0.6, 0.32, 12.5], "1200 to 1300": [7.7, 0.098, 0.2, 0.23, 13.6], "1300 to 1400": [4.7, 0.052, 0.1, 0.11, 9.5], "1400 to 1500": [2.0, 0.019, 0.0, 0.06, 4.7], "1500 to 1600": [1.0, 0.009, 0.0, 0.04, 4.6], "1600 to 1700": [0.3, 0.001, 0.0, 0.03, 1.3], "1700 to 1800": [0.1, 0.0, 0.0, 0.02, 0.0]}}, "run_times": ["r²SCAN+rVV10 relaxation, perturbation theory and Allen–Feldman sums in our DFT code, 5 runs (97 to 103 atoms): 243 to 340 s each on 16 vCPUs (AMD EPYC).", "r²SCAN+rVV10 relaxation, perturbation theory with a field and Allen–Feldman sums in our DFT code, 2 runs (97 to 103 atoms): 290 to 395 s each on 16 vCPUs (AMD EPYC)."]}